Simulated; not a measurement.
{"subject": "InAs with S on 1.56% of the As sites (2.8×10²⁰ cm⁻³)", "series": ["Dopants on 1.56% of the As sites of InAs (2.8×10²⁰ cm⁻³)", "S on As in InAs"], "host": {"name": "InAs", "space_group": "F-43m", "conventional_vectors_ang": {"a": [6.082, 0.0, 0.0], "b": [0.0, 6.082, 0.0], "c": [0.0, 0.0, 6.082]}, "about": "Its lattice was relaxed beforehand in our DFT code, with r²SCAN+rVV10.", "conduction_edge_at": "Γ", "valence_edge_at": "Γ"}, "cell": {"about": "One neutral dopant in a periodic cell with the undoped lattice, so the dopants form an ordered array, all of them substitutional, with no pairs, clusters or compensating defects. It doesn't show whether so much can be dissolved, or how much of it would be active in a real sample. In particular, one neutral dopant can't form a negative DX centre by taking another's electron.", "formula": "In64As63S", "nearest_dopants_apart_ang": 17.2, "vectors_ang": [[0.0, 12.165, 12.165], [12.165, 0.0, 12.165], [12.165, 12.165, 0.0]]}, "structure": {"method": "r²SCAN in VASP 6.6.1 (our patched build), on a k-mesh of 3×3×3, through Γ, with our own optimiser. PBEsol first relaxed 6 starts with no symmetry in a cell of 64 atoms: the dopant on its site, with its neighbours moved out or in, with a bond broken in either of two ways, and shaken. r²SCAN then relaxed the lowest few there, each with the symmetry that it nearly had, and the best once more with no symmetry and a bond stretched. The lowest, and up to three others that might be lower at this concentration, were then relaxed in this cell. A form with less symmetry is taken only if it's lower by about 0.03 eV. In r²SCAN, a dopant whose valence differs from the replaced atom's began with a moment, and unless one is given lost it, or was lower without it. A hybrid's own relaxation, which wasn't run, might trap a carrier that this leaves free.", "site": "As site, beside 4 In", "point_group": "-43m", "keeps_the_site's_symmetry": true, "dopant's_move_ang": 0.0, "bonds_ang": ["In 2.664", "In 2.664", "In 2.664", "In 2.664"], "the_replaced_atom's_bonds_ang": ["In 2.634", "In 2.634", "In 2.634", "In 2.634"], "atoms_near_the_dopant_ang": ["S 0.000 0.000 0.000", "In -1.538 1.538 1.538", "In 1.538 -1.538 1.538", "In -1.538 -1.538 -1.538", "In 1.538 1.538 -1.538"]}, "lattice_strain": {"no_result": "It's left out, as this cell's k-mesh is too coarse. "}, "bands": {"method": "Each method is a self-consistent run in VASP 6.6.1 (our patched build) on the structure above, with a Gaussian smearing of 0.08 eV and no spin–orbit coupling. Our own script unfolds its orbitals by projecting them on the host's Bloch states. A doped cell's band edge is where most of the weight of the host's edge state has gone, so the dopant's own states may lie in the gap beyond it. Where the dopant splits degenerate states, an edge or valley is the mean of those that fold onto one k-point of the cell. Changes are from the same cell with no dopant, and an edge's own shift is against the mean potential at the cores of the host's atoms beyond the dopant's neighbours. A share on an atom is that of the weight within all the atoms' spheres. Carriers count as free where over half of their orbital (or 35%, if that gives a whole number of them) lies on the host's few states nearest the edge, or nearly all on its nearest dozen, and the edge itself holds some. Two filled orbitals that share one such state evenly count as one. The plane waves reach 330 eV, with the PAW files As_GW, In_d_GW and S_GW. The undoped host's Fermi surface for that many carriers comes from fine k-meshes of its primitive cell, in the same method, at 0 K, and gives the rigid bands' values. The unfolded band's shift and slope at 4 pairs of k-points then give the values with the dopant, and those with the same carriers in a uniform background in its place. Those points lie away from the array's Bragg planes, on HSE06's surface for the nearest of 0.5, 1, 2 or 3 carriers in the cell. An ordered array also slows an orbital just by mixing in the host's states that it folds nearby, as a random alloy wouldn't. So the slope is divided by that which the same mixture of up to 14 of the nearest would have in the rigid bands. The Fermi level and the edges keep the array's repulsion between those states, except among nearly level ones, whose mean is taken. The optical mass is ne²/ε₀ωp², with ωp unscreened, so a measured plasma edge lies lower by about √ε∞. It has no enhancement by phonons. None of these functionals has the carriers' dynamical screening, which narrows a real doped crystal's gap, and only the hybrid has part of their exchange. The absorption edge is the lowest vertical transition that the carriers don't block, whether or not it's allowed, with no excitons or band tails. The band that holds no carriers is taken to shift as its edge does. The array folds host states near the conduction edge onto each other, and the dopant's self-consistent potential mixes them. The scattering potential is the root-mean-square matrix element between those that first become nearly level, about 1.25 eV from the edge and 0.45 Å⁻¹ apart, times the cell's volume. Where a second band is nearly level at the same wavevector, the mean includes the element with it too, which may be zero by symmetry. In the Born approximation the rate of scattering between them goes as its square. It isn't a mobility, and says nothing of scattering between other states. It's left out where the dopant mixes them strongly with further levels.", "known_error": "The masses missed our check against measured plasma energies: for 10 pairs of host and dopant, HSE06's median error was 32%, and the meta-GGAs' 19 to 34%. In HSE06, Mo in In₂O₃ got no mass, and counts as a miss. P in Ge was within 1%, Sn in In₂O₃ about 10% too light, C in GaAs 45% too heavy, and Nb in SrTiO₃ 65% too light. Two labs' masses for Al in ZnO themselves differ by a factor of 1.8. The rise of the absorption edge, or of the Fermi level over the valence edge, missed our check: for 10 donors in oxides and GaN, HSE06's was always above the measured one, by a median of 0.24 eV, or 82%, and the meta-GGAs' by 0.23 to 0.29 eV. It had the right order in 39 of the 41 pairs of one lab's samples that differ by over 0.05 eV. The gap's narrowing by carriers missed our check: for Si in β-Ga₂O₃ and Zn in GaAs, HSE06 gave only about 12% of that inferred from measurements, and the meta-GGAs about 5%. In our tests on F in ZnO and Al in Si, a cutoff of 620 eV with finer grids moved the meta-GGAs' change of gap, Fermi level and mass by at most 1%. For Al in 54 atoms of Si, a finer k-mesh moved HSE06's by 3%, 1% and under 1%. The array's shape matters. For 147 dopants in two shapes of cell, scaled to one concentration, r²SCAN's change of gap differed by a median of 0.012 eV (28% of it), and for one in ten by over 0.04 eV, or more than its own size. Between two shapes of cell, for 120 donors and acceptors in r²SCAN, the dopant's effect on the Fermi level differed by a median of 0.006 eV (2% of its depth), and for one in ten by over 0.04 eV (9%). Its effect on the mass differed by under 4% of the mass for nine in ten. ", "r²SCAN, a meta-GGA": {"k_mesh": "3×3×3, through Γ", "spin": "It was run without spin.", "outcome": "Each dopant gives 1 free electron to the host's conduction band, or 2.8×10²⁰ cm⁻³.", "gap_change_eV": -0.023, "conduction_edge": {"shift_eV": -0.054, "weight_kept_percent": 99, "on_the_dopant_percent": 0.8}, "valence_edge": {"shift_eV": -0.031, "weight_kept_percent": 98, "on_the_dopant_percent": 0.4}, "free_electrons": {"with_the_dopant": {"fermi_level_above_the_conduction_edge_eV": 1.205, "fermi_level_above_the_valence_edge_eV": 1.31, "absorption_edge's_rise_eV": 1.245, "optical_mass_in_electron_masses": 0.239, "unscreened_plasma_energy_eV": 1.27}, "undoped_in_a_uniform_background": {"gap_change_eV": -0.004, "fermi_level_above_the_conduction_edge_eV": 1.201, "absorption_edge's_rise_eV": 1.259, "optical_mass_in_electron_masses": 0.231, "unscreened_plasma_energy_eV": 1.29}, "undoped_with_rigid_bands": {"fermi_level_above_the_conduction_edge_eV": 1.201, "absorption_edge's_rise_eV": 1.264, "optical_mass_in_electron_masses": 0.231, "unscreened_plasma_energy_eV": 1.29, "states_at_the_fermi_level_per_eV_cm3": 1.8e+21}, "rigid_bands'_change_with_spin_orbit_coupling": {"fermi_level's_depth_eV": -0.001, "optical_mass_percent": 0}}, "band_at_the_fermi_surface": {"slope_over_the_undoped_band's": 0.97, "at_each_pair_of_k_points": [0.96, 0.96, 0.98, 0.97], "with_only_the_seven_nearest_put_down_to_the_array": 0.96, "with_the_array's_own_slowing": 0.93, "weight_kept_percent": 95, "on_the_dopant_percent": 2.2, "mostly_in_its_shell": "s", "on_the_replaced_atom_when_undoped_percent": 0.6}, "scattering_potential_for_electrons_eV_ang3": 110.0}, "TASK, a meta-GGA made for band gaps": {"k_mesh": "3×3×3, through Γ", "spin": "It was run without spin.", "outcome": "Each dopant gives 1 free electron to the host's conduction band, or 2.8×10²⁰ cm⁻³.", "gap_change_eV": -0.027, "conduction_edge": {"shift_eV": -0.06, "weight_kept_percent": 99, "on_the_dopant_percent": 0.9}, "valence_edge": {"shift_eV": -0.033, "weight_kept_percent": 98, "on_the_dopant_percent": 0.4}, "free_electrons": {"with_the_dopant": {"fermi_level_above_the_conduction_edge_eV": 1.137, "fermi_level_above_the_valence_edge_eV": 1.765, "absorption_edge's_rise_eV": 1.184, "optical_mass_in_electron_masses": 0.262, "unscreened_plasma_energy_eV": 1.21}, "undoped_in_a_uniform_background": {"gap_change_eV": -0.011, "fermi_level_above_the_conduction_edge_eV": 1.133, "absorption_edge's_rise_eV": 1.196, "optical_mass_in_electron_masses": 0.253, "unscreened_plasma_energy_eV": 1.23}, "undoped_with_rigid_bands": {"fermi_level_above_the_conduction_edge_eV": 1.131, "absorption_edge's_rise_eV": 1.205, "optical_mass_in_electron_masses": 0.254, "unscreened_plasma_energy_eV": 1.23}}, "band_at_the_fermi_surface": {"slope_over_the_undoped_band's": 0.97, "at_each_pair_of_k_points": [0.96, 0.96, 0.98, 0.97], "with_only_the_seven_nearest_put_down_to_the_array": 0.97, "with_the_array's_own_slowing": 0.94, "weight_kept_percent": 96, "on_the_dopant_percent": 2.3, "mostly_in_its_shell": "s", "on_the_replaced_atom_when_undoped_percent": 0.7}, "scattering_potential_for_electrons_eV_ang3": 110.0}, "LAK, a meta-GGA made for gaps and bonding": {"k_mesh": "3×3×3, through Γ", "spin": "It was run without spin.", "outcome": "Each dopant gives 1 free electron to the host's conduction band, or 2.8×10²⁰ cm⁻³.", "gap_change_eV": -0.032, "conduction_edge": {"shift_eV": -0.062, "weight_kept_percent": 98, "on_the_dopant_percent": 0.9}, "valence_edge": {"shift_eV": -0.03, "weight_kept_percent": 98, "on_the_dopant_percent": 0.4}, "free_electrons": {"with_the_dopant": {"fermi_level_above_the_conduction_edge_eV": 1.08, "fermi_level_above_the_valence_edge_eV": 1.637, "absorption_edge's_rise_eV": 1.113, "optical_mass_in_electron_masses": 0.25, "unscreened_plasma_energy_eV": 1.24}, "undoped_in_a_uniform_background": {"gap_change_eV": -0.004, "fermi_level_above_the_conduction_edge_eV": 1.072, "absorption_edge's_rise_eV": 1.133, "optical_mass_in_electron_masses": 0.241, "unscreened_plasma_energy_eV": 1.26}, "undoped_with_rigid_bands": {"fermi_level_above_the_conduction_edge_eV": 1.073, "absorption_edge's_rise_eV": 1.138, "optical_mass_in_electron_masses": 0.241, "unscreened_plasma_energy_eV": 1.26, "states_at_the_fermi_level_per_eV_cm3": 1.8e+21}}, "band_at_the_fermi_surface": {"slope_over_the_undoped_band's": 0.96, "at_each_pair_of_k_points": [0.95, 0.95, 0.97, 0.97], "with_only_the_seven_nearest_put_down_to_the_array": 0.96, "with_the_array's_own_slowing": 0.92, "weight_kept_percent": 94, "on_the_dopant_percent": 2.6, "mostly_in_its_shell": "s", "on_the_replaced_atom_when_undoped_percent": 0.6}, "scattering_potential_for_electrons_eV_ang3": 130.0}, "no_result": {"HSE06": "It wasn't run in this cell."}}, "run_times": ["PBEsol relaxation of a doped cell in VASP, 6 runs (64 atoms): 190 to 480 s each on 8 vCPUs (AMD EPYC, Intel Xeon).", "r²SCAN relaxation of a doped cell in VASP, 3 runs (64 to 128 atoms): 977 to 4,437 s each on 32 vCPUs (AMD EPYC, Intel Xeon).", "r²SCAN bands of the doped cell in VASP (128 atoms): 3,983 s on 32 vCPUs (AMD EPYC).", "r²SCAN bands of the undoped cell in VASP (128 atoms): 3,696 s on 32 vCPUs (AMD EPYC).", "r²SCAN bands of the undoped cell with carriers in a uniform background in VASP (128 atoms): 5,140 s on 32 vCPUs (AMD EPYC).", "TASK bands of the doped cell in VASP (128 atoms): 2,737 s on 32 vCPUs (AMD EPYC).", "TASK bands of the undoped cell in VASP (128 atoms): 4,519 s on 32 vCPUs (AMD EPYC).", "TASK bands of the undoped cell with carriers in a uniform background in VASP (128 atoms): 4,598 s on 32 vCPUs (AMD EPYC).", "LAK bands of the doped cell in VASP (128 atoms): 2,673 s on 32 vCPUs (AMD EPYC).", "LAK bands of the undoped cell in VASP (128 atoms): 5,405 s on 32 vCPUs (AMD EPYC).", "LAK bands of the undoped cell with carriers in a uniform background in VASP (128 atoms): 4,293 s on 32 vCPUs (AMD EPYC).", "r²SCAN stress of the doped cell in VASP (128 atoms): 2,817 s on 32 vCPUs (Intel Xeon).", "r²SCAN stress of the undoped cell in VASP (128 atoms): 3,291 s on 32 vCPUs (AMD EPYC)."]}